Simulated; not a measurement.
{"formula": "Y2MgSn2", "space_group": "Immm", "property": "plasma frequency and Fermi velocity", "method": {"name": "r²SCAN", "program": "The DFT code and BoltzTraP2 26.3.1", "known_error": "In our tests on 28 metals, its plasma frequencies missed the measured ones by 13% in the median and were mostly too high, most of all in the magnets Fe and FeSn, at 1.7 and 2.6 times the measured."}, "notes": ["BoltzTraP2 interpolated the bands from 613 irreducible k-points. The sums over the Fermi surface are at 300 K, without spin–orbit coupling. The plasma frequency is Drude's, unscreened. All electrons are taken to have one mean free path λ, which isn't calculated. Correlations that make electrons heavier are left out.", "These are the figures of the magnetic order that is given, and can change much with that order."], "caution": "The crystal's structure or ground state is in some doubt; see the notes after the results.", "structure": {"cell": {"a": 4.542, "b": 6.47, "c": 9.041}, "sites": [["Y", "4i", 0, 0, 0.2992], ["Mg", "2b", 0, 0.5, 0.5], ["Sn", "4g", 0, 0.2723, 0]], "relaxed_in": "r²SCAN", "starting_structure": "a calculated one from the Alexandria database"}, "values": {"plasma_frequency_eV": 3.71, "rms_fermi_velocity_1e5_m_per_s": 5.22, "resistivity_times_mean_free_path_1e-16_ohm_m2": 21.2, "lowest_plasma_frequency_eV": 2.38, "highest_plasma_frequency_eV": 5.26, "resistivity_times_mean_free_path_along_best_axis_1e-16_ohm_m2": 12.7, "resistivity_times_mean_free_path_along_worst_axis_1e-16_ohm_m2": 41.1, "spin_polarisation_of_current_percent": -3}, "ground_state": {"method": "r²SCAN", "program": "dft", "energy_above_hull_meV_per_atom": 82, "magnetic_order": "ferromagnetic"}, "notes_on_the_results": {"notes": ["The plasma frequency is 5.26 eV along b, 2.82 along c and 2.38 along a, with a root mean square of 3.71.", "The resistivity times λ is 12.7 × 10⁻¹⁶ Ω m² along b, 25.9 along c and 41.1 along a, with a harmonic mean of 21.2.", "The mean plasma frequency is 2.58 eV for the majority spin and 2.66 eV for the minority spin, which add in squares. In these sums the two spins have 0.19 and 0.33 states per eV and atom, with root-mean-square velocities of 6.04 and 4.69 × 10⁵ m/s. With one relaxation time, the current's spin polarisation is 3%, in favour of the minority spin.", "The remaining notes are on the crystal's structure and ground state.", "Another structure of this formula, one built by analogy with a form of Y₂MgGe₂, in space group P4/mbm, lies 68 meV per atom below the crystal.", "DFT often gives a metal weak moments that the real one lacks, so this one's may not be real."]}, "run_times": {"this_property": ["r²SCAN single point with band energies, 5 runs (5 atoms, 768 k-points, spin-polarised): from 14 s (bands at 102 k-points) to 28 s (bands at 613 k-points) on 16 vCPUs (Intel Xeon), summing to 1.9 min.", "BoltzTraP2, band interpolation and Boltzmann transport, 3 runs (5 atoms): from 8 s (6 bands, 102 irreducible k-points) to 14 s (7 bands, 613 irreducible k-points) on 4 vCPUs (AMD EPYC), summing to 31 s.", "Together these used 32 vCPU-minutes."]}}